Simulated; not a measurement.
{"property": "hyperfine couplings of a paramagnetic defect, as ESR and ENDOR would see them", "host": "wurtzite GaN", "formula": "GaN", "defect": "Fe on a site of Ga next to an interstitial N", "symbol": "Fe_Ga–N_i", "charge": 0, "spin_S": "2", "method": "Every coupling is calculated by DFT, and not measured, in the plane-wave PAW program VASP 6.6.1 (a patched build), with the tensors as in Szász, Hornos, Marsman and Gali (Phys. Rev. B 88, 075202). Each is under its method's name: the screened hybrid HSE06; DD-PBE0, an unscreened hybrid with a share of 1/ε∞ = 0.184 of exact exchange (with ε∞ from r²SCAN in our DFT code); the meta-GGA r²SCAN; or the GGA PBEsol. With less exact exchange a trapped carrier tends to spread further. The cell has 156 sites, on r²SCAN's lattice from our DFT code, with the Γ point alone, a cutoff of 405 eV and the PAW files Fe_pv, Ga_d_GW and N. The starting structure and the spin came from an earlier search over sites, shapes and spins, in r²SCAN and HSE06 in our DFT code. HSE06 relaxed it at that spin, aiming at forces under 0.05 eV/Å. Each method was then made self-consistent at that one structure and spin, from HSE06's orbitals. To show the one k-point's error, which is probably smaller in the hybrids, PBEsol was also run on a 2×2×2 Monkhorst–Pack mesh. The contact term includes VASP's perturbative term for the core's polarisation at Fe and N, which VASP finds with a GGA's potential in every method. It leaves out the frozen core's polarisation at Ga. No zero-field splitting is given, since this method can't give one for spins on heavier atoms or on separate anions. The calculation is scalar-relativistic, with no spin–orbit coupling, and so has no g shift and no orbital term. It has no vibrations either. Nuclear spins, moments and abundances are from EasySpin's table, after Stone (IAEA INDC(NDS)-0658 and 0650).", "lab_check": "For transition-metal guests' own nuclei, the method missed its check against 28 measured couplings: HSE06's median error in a coupling's size was 39%, with 8 within 30%. DD-PBE0's was 39%, r²SCAN's 51% and PBEsol's 48%. Even the 16 d³ and d⁵ ions of V to Fe, which have little orbital moment, were all too small in size in HSE06, by 30 to 57%. The 5 d⁷ and d⁸ ions of Co, Ni and Cu, whose orbital term is left out, were all too large, by 15 to 216%. For nuclei other than transition-metal guests' own, the method passed its check against 73 measured couplings of 45 centres: HSE06's median error in a coupling's size was 7%, with 65 within 30%. DD-PBE0's was 7%, r²SCAN's 10% and PBEsol's 19%. HSE06's median error in 16 measured quadrupole couplings' sizes was 8%, and 58 of 71 centres had the point group of their source's model. Signs weren't checked, and many of the measured values were read from abstracts or from others' tables. Another 8 measured centres have no finished calculation.", "known_error": "In tests in HSE06 on a few centres, the largest coupling of the atom with the most spin changed by up to 7% in a cell twice as large (5 centres, in SiC, AlN, Si₃N₄ and HfO₂), by up to 3% with a higher cutoff and finer grids (9 centres), and by under 1% when relaxed further (10). In the first two of those tests, weaker couplings changed by up to 11% and 6%. All of those were at the Γ point. For five more centres in smaller cells of InGaZnO₄, In₂O₃ and ZnO, three of them at a mean-value point, the higher cutoff and finer grids changed none by over 4%. In narrower gaps the spin reaches further, and the errors are larger: for Se⁺ in Si, in PBEsol, 512 sites on a mesh changed the nearest Si's coupling by about 20%, and a weaker one by over a factor of two. Each PAW file was tested on a few small radicals or free ions, against all-electron X2C in PySCF in the same functional, with the coupling's operator by our own code. Each isotope below has VASP's error in a for the worst test with s-like spin, and for the worst with pure p or d spin, whose a comes from polarisation alone, where there was such a test. Those errors are percentages of the all-electron HSE06 value, and a positive one lies on the side away from zero. With p or d spin, much of r²SCAN's and PBEsol's difference from HSE06 in a is this error in the core's treatment, so b and the atoms' spins compare the functionals more fairly. The field gradients weren't tested in that way. Quadrupole couplings of B, Zn, Ga, Ge and In may be somewhat off. Searching 61 defects again, with three times the random moves, found a lower state at 7 of their 183 stable charges (4%).", "definitions": "Couplings are for H = S·A·I, with the state's whole spin S, and include the sign of the isotope's magnetic moment. The isotropic part a is the contact term. The axial part b is half of the dipolar principal value of largest size, so an axial tensor has a + 2b along its axis and a − b across it. At g = 2, 28.0 MHz splits a line by 1 mT. Vzz is the electric field gradient's principal value of largest size, and η is |Vxx − Vyy|/|Vzz|. In the methods other than HSE06, b and Vzz are from the principal values whose axes lie nearest to HSE06's. An atom's spin is the net spin, in electrons, of all the space that is nearer to it than to any other atom, so a vacancy's is shared among its neighbours. The parts by angular momentum are those within its PAW sphere, which misses much of a diffuse orbital and can take in some of a neighbour's. Places are in Å from the defect's middle. They and the axes are in the Cartesian frame of the primitive cell below. A small v is a vacancy.", "notes": ["Spin lies in the d shell of Fe. Except in high-spin d⁵ and octahedral d³, the missing orbital term can change its couplings by up to a factor of three, or even their sign."], "structure_in_HSE06": {"in_words": "One Fe lies on a 4-fold site of Ga, with 5 N at 1.77 to 2.06 Å. One N lies 0.81 Å from a 4-fold site of N, with 1 N at 1.31 Å, 1 Fe at 1.77 Å and 1 Ga at 1.86 Å. Those two atoms are 1.77 Å apart. Of the host's other atoms, these have drawn apart: Ga–N from 1.95 to 2.87 Å.", "atoms_as_element_x_y_z_spin": ["N -0.55 0.32 -0.61 0.15", "Fe 0.55 -0.32 0.61 3.55", "N -1.23 0.71 0.44 -0.11", "Ga -0.96 0.55 -2.41 -0.01", "N 2.20 0.59 -0.04 0.11", "N 0.58 -2.20 -0.04 0.11", "N 0.55 -0.32 2.61 0.07", "N 0.66 -0.39 -2.80 0.00", "Ga -1.06 2.60 0.75 0.01", "Ga -2.79 -0.38 0.75 0.01"]}, "spin_on_all_atoms_by_element": {"HSE06": {"Fe": 3.55, "Ga": 0.06, "N": 0.39}, "DD-PBE0": {"Fe": 3.39, "Ga": 0.08, "N": 0.53}, "r²SCAN": {"Fe": 3.26, "Ga": 0.09, "N": 0.66}, "PBEsol": {"Fe": 3.0, "Ga": 0.14, "N": 0.86}, "PBEsol on the mesh": {"Fe": 3.0, "Ga": 0.14, "N": 0.86}}, "isotopes": {"⁵⁷Fe": {"I": "1/2", "γ/2π_MHz/T": 1.379, "natural_abundance_percent": 2.119, "tests_on_radicals": {"with pure d spin": {"all_electron_a_in_HSE06_MHz": -40.0, "VASP's_error_percent": {"HSE06": -3, "r²SCAN": 23, "PBEsol": 2}}}}, "¹⁴N": {"I": "1", "γ/2π_MHz/T": 3.078, "Q_barn": 0.02044, "natural_abundance_percent": 99.632, "tests_on_radicals": {"with s-like spin": {"all_electron_a_in_HSE06_MHz": 127, "VASP's_error_percent": {"HSE06": 2, "r²SCAN": 13, "PBEsol": 5}}, "with pure p spin": {"all_electron_a_in_HSE06_MHz": 26.2, "VASP's_error_percent": {"HSE06": 6, "r²SCAN": 67, "PBEsol": 22}}, "VASP's_error_in_b_in_HSE06_percent": 3}}, "⁶⁹Ga": {"I": "3/2", "γ/2π_MHz/T": 10.248, "Q_barn": 0.171, "natural_abundance_percent": 60.108, "tests_on_radicals": {"with s-like spin": {"all_electron_a_in_HSE06_MHz": 1783, "VASP's_error_percent": {"HSE06": -1, "r²SCAN": -3, "PBEsol": 0}}, "with pure p spin": {"all_electron_a_in_HSE06_MHz": -310, "VASP's_error_percent": {"HSE06": 22, "r²SCAN": 31, "PBEsol": 5}}, "VASP's_error_in_b_in_HSE06_percent": -2}}}, "about_the_shells": "No symmetry was imposed on the runs. The approximate point group has those of the crystal's operations that keep the nearby atoms within 0.07 Å (0.2 Å in a flexible network, if its bonds match), and the main spins and their couplings within 15%, in HSE06 or on a mesh if one was run. Spins and tensors are averaged over it, since the supercell and its k-point often have less symmetry than the defect. Where they split like nuclei by more than that, the group found is too low. A shell is the nuclei of one element that lie about as far from the defect's middle and whose principal values match within about 5% of the largest, by symmetry or by chance. Its values are their mean, and its place, neighbours and axis are those of one of them. Only the defect's own atoms, those with the most spin and the most strongly coupled are given, and none that lies nearly as close to the defect's image in the next cell. The values are for one frozen structure, whose spin can be gathered on fewer atoms than ESR finds. A real centre that hops or tunnels between like distortions shows their average, and one on another of the host's sites may differ.", "approximate_point_group": "Cs", "shells": [{"nucleus": "⁵⁷Fe", "count": 1, "role": "the defect's own and the one with the most spin in HSE06", "place_Å": "0.55 -0.32 0.61", "neighbours": "5 N at 1.77 to 2.06 Å", "spin_on_each_atom": {"HSE06": 3.551, "DD-PBE0": 3.388, "r²SCAN": 3.257, "PBEsol": 3.001, "PBEsol on the mesh": 3.003}, "spin_in_its_sphere_in_HSE06": {"s": 0.016, "p": 0.063, "d": 3.385}, "isotropic_a_MHz": {"HSE06": -15.3, "DD-PBE0": -14.3, "r²SCAN": -10.7, "PBEsol": -11.0, "PBEsol on the mesh": -11.0}, "core's_part_of_a_in_HSE06_MHz": -28.9, "axial_b_MHz": {"HSE06": -3.22, "DD-PBE0": -3.64, "r²SCAN": -3.68, "PBEsol": -3.96, "PBEsol on the mesh": -3.95}, "principal_values_in_HSE06_MHz": [-21.8, -12.5, -11.6], "axis_of_b_in_HSE06": "0.48 -0.28 0.83"}, {"nucleus": "¹⁴N", "count": 1, "role": "the defect's own", "place_Å": "-0.55 0.32 -0.61", "from_the_nearest_atom_with_the_most_spin_Å": 1.77, "neighbours": "1 N at 1.31 Å, 1 Fe at 1.77 Å and 1 Ga at 1.86 Å", "spin_on_each_atom": {"HSE06": 0.145, "DD-PBE0": 0.208, "r²SCAN": 0.235, "PBEsol": 0.287, "PBEsol on the mesh": 0.287}, "spin_in_its_sphere_in_HSE06": {"s": 0.005, "p": 0.089}, "isotropic_a_MHz": {"HSE06": 3.25, "DD-PBE0": 2.88, "r²SCAN": 4.1, "PBEsol": 1.73, "PBEsol on the mesh": 1.75}, "core's_part_of_a_in_HSE06_MHz": -1.91, "axial_b_MHz": {"HSE06": 4.77, "DD-PBE0": 5.0, "r²SCAN": 4.88, "PBEsol": 4.47, "PBEsol on the mesh": 4.47}, "principal_values_in_HSE06_MHz": [12.8, -3.99, 0.94], "axis_of_b_in_HSE06": "0.50 0.87 0.00", "quadrupole_coupling_eQVzz/h_MHz": {"HSE06": -4.01, "DD-PBE0": -3.54, "r²SCAN": -3.44, "PBEsol": -2.94, "PBEsol on the mesh": -2.92}, "η_in_HSE06": 0.33}, {"nucleus": "⁶⁹Ga", "count": 1, "place_Å": "-0.96 0.55 -2.41", "from_the_nearest_atom_with_the_most_spin_Å": 3.49, "neighbours": "4 N at 1.86 to 1.92 Å", "spin_on_each_atom": {"HSE06": -0.008, "DD-PBE0": -0.004, "r²SCAN": -0.002, "PBEsol": 0.006, "PBEsol on the mesh": 0.006}, "spin_in_its_sphere_in_HSE06": {"s": -0.005, "p": -0.018, "d": 0.002}, "isotropic_a_MHz": {"HSE06": -18.5, "DD-PBE0": -16.5, "r²SCAN": -15.1, "PBEsol": -10.9, "PBEsol on the mesh": -10.6}, "axial_b_MHz": {"HSE06": -2.61, "DD-PBE0": -2.0, "r²SCAN": -1.54, "PBEsol": -0.87, "PBEsol on the mesh": -0.88}, "principal_values_in_HSE06_MHz": [-23.7, -16.3, -15.4], "axis_of_b_in_HSE06": "0.00 0.00 1.00", "quadrupole_coupling_eQVzz/h_MHz": {"HSE06": 28.5, "DD-PBE0": 27.5, "r²SCAN": 26.3, "PBEsol": 24.2, "PBEsol on the mesh": 24.0}, "η_in_HSE06": 0.33}, {"nucleus": "⁶⁹Ga", "count": 2, "place_Å": "-1.06 2.60 0.75", "from_the_nearest_atom_with_the_most_spin_Å": 3.34, "neighbours": "4 N at 1.92 to 1.93 Å", "spin_on_each_atom": {"HSE06": 0.005, "DD-PBE0": 0.007, "r²SCAN": 0.009, "PBEsol": 0.013, "PBEsol on the mesh": 0.013}, "spin_in_its_sphere_in_HSE06": {"s": 0.002, "p": 0.004}, "isotropic_a_MHz": {"HSE06": 10.0, "DD-PBE0": 12.6, "r²SCAN": 14.7, "PBEsol": 19.7, "PBEsol on the mesh": 20.6}, "axial_b_MHz": {"HSE06": 1.2, "DD-PBE0": 1.44, "r²SCAN": 1.55, "PBEsol": 1.81, "PBEsol on the mesh": 1.8}, "principal_values_in_HSE06_MHz": [12.4, 8.99, 8.66], "axis_of_b_in_HSE06": "-0.32 0.95 0.08", "quadrupole_coupling_eQVzz/h_MHz": {"HSE06": 17.7, "DD-PBE0": 18.0, "r²SCAN": 17.5, "PBEsol": 17.6, "PBEsol on the mesh": 17.6}, "η_in_HSE06": 0.46}, {"nucleus": "⁶⁹Ga", "count": 2, "place_Å": "2.14 2.41 0.61", "from_the_nearest_atom_with_the_most_spin_Å": 3.16, "neighbours": "4 N at 1.94 to 1.96 Å", "spin_on_each_atom": {"HSE06": 0.009, "DD-PBE0": 0.01, "r²SCAN": 0.01, "PBEsol": 0.014, "PBEsol on the mesh": 0.014}, "spin_in_its_sphere_in_HSE06": {"s": 0.002, "p": 0.004, "d": 0.003}, "isotropic_a_MHz": {"HSE06": 8.68, "DD-PBE0": 9.62, "r²SCAN": 10.2, "PBEsol": 13.4, "PBEsol on the mesh": 14.7}, "axial_b_MHz": {"HSE06": 0.96, "DD-PBE0": 1.0, "r²SCAN": 1.02, "PBEsol": 1.16, "PBEsol on the mesh": 1.15}, "principal_values_in_HSE06_MHz": [10.6, 8.23, 7.2], "axis_of_b_in_HSE06": "0.05 0.96 0.27", "quadrupole_coupling_eQVzz/h_MHz": {"HSE06": -4.9, "DD-PBE0": -4.8, "r²SCAN": -4.5, "PBEsol": -4.23, "PBEsol on the mesh": -4.28}, "η_in_HSE06": 0.73}, {"nucleus": "⁶⁹Ga", "count": 2, "place_Å": "2.15 0.59 3.20", "from_the_nearest_atom_with_the_most_spin_Å": 3.18, "neighbours": "4 N at 1.93 to 1.96 Å", "spin_on_each_atom": {"HSE06": 0.006, "DD-PBE0": 0.007, "r²SCAN": 0.007, "PBEsol": 0.009, "PBEsol on the mesh": 0.009}, "spin_in_its_sphere_in_HSE06": {"s": 0.001, "p": 0.004, "d": 0.002}, "isotropic_a_MHz": {"HSE06": 5.92, "DD-PBE0": 6.43, "r²SCAN": 7.36, "PBEsol": 9.04, "PBEsol on the mesh": 9.89}, "axial_b_MHz": {"HSE06": 0.93, "DD-PBE0": 0.97, "r²SCAN": 1.0, "PBEsol": 1.14, "PBEsol on the mesh": 1.13}, "principal_values_in_HSE06_MHz": [7.77, 5.4, 4.57], "axis_of_b_in_HSE06": "0.80 0.43 0.41", "quadrupole_coupling_eQVzz/h_MHz": {"HSE06": -4.55, "DD-PBE0": -4.56, "r²SCAN": -4.46, "PBEsol": -4.19, "PBEsol on the mesh": -4.3}, "η_in_HSE06": 0.7}, {"nucleus": "¹⁴N", "count": 2, "place_Å": "2.20 0.59 -0.04", "from_the_nearest_atom_with_the_most_spin_Å": 1.99, "neighbours": "3 Ga at 1.92 to 1.95 Å and 1 Fe at 1.99 Å", "spin_on_each_atom": {"HSE06": 0.114, "DD-PBE0": 0.118, "r²SCAN": 0.131, "PBEsol": 0.146, "PBEsol on the mesh": 0.144}, "spin_in_its_sphere_in_HSE06": {"s": 0.008, "p": 0.067}, "isotropic_a_MHz": {"HSE06": 5.27, "DD-PBE0": 5.03, "r²SCAN": 6.26, "PBEsol": 4.49, "PBEsol on the mesh": 4.57}, "core's_part_of_a_in_HSE06_MHz": -1.26, "axial_b_MHz": {"HSE06": 0.94, "DD-PBE0": 0.92, "r²SCAN": 0.97, "PBEsol": 0.91, "PBEsol on the mesh": 0.92}, "principal_values_in_HSE06_MHz": [7.16, 4.64, 4.02], "axis_of_b_in_HSE06": "0.81 0.50 -0.30", "quadrupole_coupling_eQVzz/h_MHz": {"HSE06": -0.71, "DD-PBE0": -0.67, "r²SCAN": -0.6, "PBEsol": -0.55, "PBEsol on the mesh": -0.55}, "η_in_HSE06": 0.56}, {"nucleus": "⁶⁹Ga", "count": 1, "place_Å": "-1.04 0.60 3.21", "from_the_nearest_atom_with_the_most_spin_Å": 3.18, "neighbours": "4 N at 1.94 to 1.96 Å", "spin_on_each_atom": {"HSE06": 0.002, "DD-PBE0": 0.002, "r²SCAN": 0.002, "PBEsol": 0.002, "PBEsol on the mesh": 0.002}, "spin_in_its_sphere_in_HSE06": {"s": 0.001, "p": 0.001, "d": 0.001}, "isotropic_a_MHz": {"HSE06": 3.67, "DD-PBE0": 2.86, "r²SCAN": 1.93, "PBEsol": 1.29, "PBEsol on the mesh": 1.39}, "axial_b_MHz": {"HSE06": 0.78, "DD-PBE0": 0.75, "r²SCAN": 0.72, "PBEsol": 0.69, "PBEsol on the mesh": 0.69}, "principal_values_in_HSE06_MHz": [5.23, 2.98, 2.8], "axis_of_b_in_HSE06": "-0.63 0.36 0.69", "quadrupole_coupling_eQVzz/h_MHz": {"HSE06": -6.78, "DD-PBE0": -6.7, "r²SCAN": -6.54, "PBEsol": -6.26, "PBEsol on the mesh": -6.23}, "η_in_HSE06": 0.45}], "agreement_between_methods": {"about": "Each is against HSE06. The overlap is 1 − Σ|s − s′|/Σ(|s| + |s′|) over all atoms, and is 1 where their spins are the same. The counts and the mean are over the shells above that have a principal value of 5 MHz or more in HSE06, and the mean is of the changes' sizes, in the principal value whose axis lies nearest to that of HSE06's largest.", "DD-PBE0": {"overlap_of_the_atoms'_spins": 0.96, "shells_with_the_same_sign_of_a": "8 of 8", "same_strongest_shell": false, "mean_change_in_the_largest_principal_value_percent": 10}, "r²SCAN": {"overlap_of_the_atoms'_spins": 0.93, "shells_with_the_same_sign_of_a": "8 of 8", "same_strongest_shell": true, "mean_change_in_the_largest_principal_value_percent": 22}, "PBEsol": {"overlap_of_the_atoms'_spins": 0.87, "shells_with_the_same_sign_of_a": "8 of 8", "same_strongest_shell": false, "mean_change_in_the_largest_principal_value_percent": 40}}, "host_crystal": {"space_group": "P6_3mc", "primitive_cell_Å": ["3.1839 0.0000 0.0000", "-1.5920 2.7574 0.0000", "0.0000 0.0000 5.1846"], "supercell_matrix": [[3, -1, 1], [-2, -3, 2], [1, -2, -2]], "nearest_image_Å": 12.6}, "run_times": ["a rough start in PBEsol or PBEsol+U, an HSE06 relaxation, and the couplings in HSE06 and then in the three other methods, and in PBEsol on a mesh, in VASP (157 atoms): 15,855 s on 32 vCPUs (Intel Xeon)."]}